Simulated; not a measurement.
{"material": "amorphous B₀.₆Si₀.₄O₁.₇ on GaN", "family": "amorphous insulators on GaN and silicon carbide", "design": {"channel": "GaN", "host": "B", "guest": "Si", "share": 0.4, "nitrogen": 0}, "what": "one cell of amorphous B₀.₆Si₀.₄O₁.₇", "formula": "B28O80Si19", "method": "Quenched from the melt with the learned potential PET-MAD, which also gave the vibrations, and relaxed with its cell in r²SCAN (our DFT code). The gap with vibrations is from one snapshot, so its difference from the gap at rest is noisy. A gap is at Γ. It passes over one filled level for every 20 anions, and up to as many empty ones that are spread over fewer than ten atoms. The optical permittivity is from r²SCAN in VASP.", "check_against_measurements": {"summary": "Barriers for holes were compared with 18 photoemission values from three groups, mostly of simple oxides on GaN. A change of insulator within one group's values was 0.63 eV off, against 1.03 eV for predicting no change, but among the metal oxides alone it was hardly better than predicting no change. Barriers for electrons failed the same check (1.6 eV off, no better than no change), and oxynitrides, the interface's own dipole and the other properties are unchecked.", "properties": {"barrier for holes": {"bar": "missed, with an error in a change of 0.63 eV, where 0.5 was allowed and predicting no change gives 1.03", "least_change_taken_as_resolved": "0.65 eV"}}, "failed": {"barrier for electrons": "an error in a change of 1.63 eV, against a bar of 0.50 and 1.60 for predicting no change"}}, "known_limit": "Against 12 measured cases on GaN and SiC, ten of this method's conduction edges were within about 0.8 eV, as often high as low. MgO's was about 3 eV too low, and that of an oxide of Al and Ti 1.5 eV too high. So a change in the barrier for electrons between insulators was no better than predicting none.", "caveats": ["By our own rule, a cell is partly crystallised if its cations' strongest Bragg peak is over half a perfect crystal's. Glassy ones have 0.15 to 0.4 of it, and some lie between.", "The hybrid's gaps of these glasses can miss those of real films by about 2 eV either way. Silica's is 9.9 eV against a measured 8.9 (Afanas'ev and Stesmans, 2000), and MgO's barriers on GaN are 2.3 eV for holes and 0.1 for electrons, against a measured 1.2 and 2.8 (Supardan and colleagues, 2019)."], "quench_ps": 13.8, "partly_crystallised": false, "density_g_cm3": 1.689, "optical_permittivity_zz": 1.926, "gap_ev": {"r2scan": 6.481, "hse06": 7.509, "dielectric_dependent_pbe0": 10.997, "dielectric_dependent_pbe0_with_vibrations": 10.541}, "cations": {"B": {"anions_around": 2.964, "median_bond_angstrom": 1.367}, "Si": {"anions_around": 4.0, "median_bond_angstrom": 1.616}}, "largest_force_left_ev_angstrom": 0.046, "structure_from_learned_potential": {"lattice_angstrom": [[12.49, 0.0, 0.0], [0.0, 12.49, 0.0], [0.0, 0.0, 12.49]], "sites_fractional": [["O", 0.5753, 0.9735, 0.1427], ["O", 0.9265, 0.4994, 0.2912], ["B", 0.5074, 0.9808, 0.5678], ["O", 0.7858, 0.6438, 0.0396], ["O", 0.1178, 0.3811, 0.9154], ["Si", 0.3235, 0.0222, 0.2332], ["O", 0.0176, 0.1802, 0.5681], ["O", 0.2433, 0.641, 0.4528], ["O", 0.7293, 0.3313, 0.8985], ["B", 0.7985, 0.0128, 0.6711], ["O", 0.5531, 0.5919, 0.1369], ["B", 0.8942, 0.655, 0.0531], ["O", 0.7513, 0.2651, 0.1006], ["B", 0.7256, 0.4812, 0.6274], ["O", 0.8958, 0.0593, 0.0052], ["B", 0.1205, 0.9212, 0.6171], ["O", 0.9978, 0.3868, 0.623], ["Si", 0.3201, 0.0079, 0.678], ["B", 0.8642, 0.0184, 0.1024], ["O", 0.475, 0.4448, 0.4823], ["B", 0.5064, 0.3661, 0.9703], ["B", 0.1104, 0.9884, 0.0051], ["B", 0.7193, 0.7183, 0.2733], ["B", 0.8742, 0.4193, 0.346], ["O", 0.3709, 0.666, 0.896], ["O", 0.6933, 0.6122, 0.2657], ["B", 0.325, 0.5702, 0.8733], ["Si", 0.7716, 0.3712, 0.1724], ["O", 0.9572, 0.7082, 0.982], ["Si", 0.4253, 0.4027, 0.7628], ["B", 0.2607, 0.803, 0.2021], ["O", 0.2196, 0.7489, 0.1191], ["O", 0.7535, 0.0205, 0.5711], ["O", 0.807, 0.9618, 0.3553], ["O", 0.7388, 0.9235, 0.8855], ["O", 0.2021, 0.5742, 0.2907], ["O", 0.7604, 0.0775, 0.7518], ["O", 0.5115, 0.4235, 0.6698], ["Si", 0.2063, 0.5199, 0.4121], ["B", 0.0564, 0.6649, 0.9574], ["O", 0.4869, 0.3543, 0.8651], ["O", 0.8892, 0.8289, 0.5083], ["O", 0.4184, 0.0726, 0.1632], ["O", 0.75, 0.4036, 0.7011], ["Si", 0.7183, 0.6245, 0.9288], ["B", 0.382, 0.3879, 0.4754], ["O", 0.8899, 0.4148, 0.4532], ["O", 0.4109, 0.9526, 0.6031], ["O", 0.0564, 0.2454, 0.7657], ["O", 0.0564, 0.5558, 0.9407], ["O", 0.456, 0.8338, 0.8653], ["O", 0.7733, 0.5792, 0.631], ["O", 0.3766, 0.2886, 0.5218], ["B", 0.9779, 0.1264, 0.981], ["Si", 0.9239, 0.0027, 0.3084], ["O", 0.9734, 0.8798, 0.3187], ["O", 0.132, 0.8969, 0.0328], ["O", 0.6441, 0.8223, 0.0144], ["O", 0.3593, 0.0121, 0.8016], ["O", 0.8768, 0.9398, 0.6903], ["O", 0.367, 0.5144, 0.7884], ["Si", 0.4587, 0.9643, 0.8701], ["O", 0.0894, 0.9851, 0.5335], ["Si", 0.9843, 0.4694, 0.5247], ["B", 0.5446, 0.4423, 0.5676], ["Si", 0.0662, 0.1, 0.4798], ["O", 0.305, 0.9035, 0.1897], ["Si", 0.3015, 0.2534, 0.621], ["O", 0.0833, 0.0841, 0.9791], ["O", 0.6878, 0.1283, 0.9458], ["B", 0.8699, 0.6278, 0.6301], ["O", 0.2122, 0.0965, 0.2412], ["O", 0.6655, 0.4467, 0.1755], ["O", 0.9196, 0.3897, 0.8336], ["O", 0.2948, 0.4277, 0.4234], ["O", 0.5633, 0.2867, 0.0199], ["O", 0.263, 0.763, 0.3042], ["O", 0.295, 0.1263, 0.6354], ["Si", 0.7939, 0.4139, 0.8231], ["O", 0.3314, 0.0441, 0.3648], ["B", 0.5409, 0.5415, 0.0391], ["B", 0.6478, 0.0095, 0.5536], ["B", 0.6979, 0.8285, 0.9189], ["Si", 0.0633, 0.2775, 0.6403], ["O", 0.3445, 0.3083, 0.7293], ["O", 0.8095, 0.3462, 0.2949], ["O", 0.2442, 0.5238, 0.9308], ["B", 0.2364, 0.1006, 0.3508], ["Si", 0.9256, 0.8338, 0.6317], ["O", 0.1445, 0.7238, 0.945], ["B", 0.3721, 0.7747, 0.9084], ["O", 0.7137, 0.7364, 0.8631], ["O", 0.1763, 0.1461, 0.4282], ["B", 0.4855, 0.0164, 0.0965], ["O", 0.7827, 0.948, 0.1124], ["O", 0.054, 0.841, 0.6487], ["O", 0.649, 0.4667, 0.5505], ["B", 0.6369, 0.5519, 0.1945], ["Si", 0.6886, 0.0382, 0.8521], ["O", 0.2139, 0.9349, 0.6711], ["B", 0.1416, 0.4883, 0.9285], ["O", 0.5916, 0.9141, 0.5343], ["O", 0.6699, 0.7986, 0.2179], ["Si", 0.0171, 0.3146, 0.8683], ["O", 0.9235, 0.0509, 0.1883], ["O", 0.5622, 0.0796, 0.5717], ["O", 0.882, 0.7233, 0.6825], ["O", 0.0943, 0.4781, 0.4583], ["Si", 0.863, 0.8444, 0.3847], ["O", 0.9404, 0.6156, 0.1446], ["O", 0.2979, 0.831, 0.963], ["O", 0.8005, 0.7403, 0.3431], ["B", 0.2366, 0.6667, 0.3439], ["O", 0.9545, 0.5854, 0.5739], ["O", 0.6015, 0.5746, 0.9542], ["B", 0.9129, 0.5187, 0.1844], ["B", 0.2048, 0.7895, 0.0135], ["O", 0.4751, 0.4553, 0.0271], ["O", 0.9812, 0.089, 0.3835], ["O", 0.868, 0.4417, 0.1191], ["Si", 0.6839, 0.2506, 0.9887], ["O", 0.1835, 0.3011, 0.6026], ["O", 0.7799, 0.5369, 0.8586], ["O", 0.567, 0.011, 0.8144], ["O", 0.4596, 0.0083, 0.9917], ["O", 0.9667, 0.2288, 0.9537], ["Si", 0.6688, 0.8866, 0.124]]}, "structure_after_r2scan": {"lattice_angstrom": [[12.95, -0.286, -0.184], [-0.286, 12.216, -0.348], [-0.184, -0.348, 13.168]], "sites_fractional": [["O", 0.5602, 0.9751, 0.1199], ["O", 0.9258, 0.5043, 0.2811], ["B", 0.4676, 0.9735, 0.5668], ["O", 0.8024, 0.6463, 0.0353], ["O", 0.105, 0.3761, 0.8887], ["Si", 0.3419, 0.0221, 0.2436], ["O", 0.0404, 0.166, 0.5482], ["O", 0.2428, 0.6312, 0.4647], ["O", 0.7374, 0.3435, 0.9038], ["B", 0.7649, 0.9782, 0.6632], ["O", 0.5672, 0.6049, 0.1131], ["B", 0.9073, 0.6547, 0.0541], ["O", 0.736, 0.2698, 0.0882], ["B", 0.7284, 0.4559, 0.629], ["O", 0.8822, 0.09, 0.027], ["B", 0.113, 0.924, 0.6196], ["O", 0.9945, 0.3716, 0.5961], ["Si", 0.3056, 0.0139, 0.6871], ["B", 0.8547, 0.0439, 0.1156], ["O", 0.48, 0.4237, 0.4858], ["B", 0.5182, 0.3725, 0.9442], ["B", 0.1044, 0.021, 0.0567], ["B", 0.6989, 0.7471, 0.27], ["B", 0.8761, 0.4177, 0.3263], ["O", 0.3474, 0.6649, 0.9354], ["O", 0.6858, 0.6356, 0.2536], ["B", 0.3293, 0.5723, 0.8752], ["Si", 0.7642, 0.3792, 0.1598], ["O", 0.9724, 0.7016, 0.9885], ["Si", 0.4399, 0.4284, 0.7599], ["B", 0.2732, 0.7979, 0.2355], ["O", 0.2221, 0.7484, 0.1528], ["O", 0.7063, 0.9543, 0.5749], ["O", 0.8305, 0.9979, 0.3777], ["O", 0.7451, 0.9324, 0.8892], ["O", 0.2171, 0.5568, 0.3057], ["O", 0.7327, 0.0527, 0.736], ["O", 0.5077, 0.4539, 0.6639], ["Si", 0.214, 0.5039, 0.4192], ["B", 0.0703, 0.6649, 0.9739], ["O", 0.5099, 0.3689, 0.842], ["O", 0.8962, 0.837, 0.4949], ["O", 0.4098, 0.0686, 0.1543], ["O", 0.731, 0.3923, 0.7114], ["Si", 0.7383, 0.6258, 0.9268], ["B", 0.3824, 0.3768, 0.4884], ["O", 0.9032, 0.3986, 0.4234], ["O", 0.3696, 0.9592, 0.594], ["O", 0.0354, 0.2363, 0.7406], ["O", 0.075, 0.5567, 0.9419], ["O", 0.4315, 0.8309, 0.8836], ["O", 0.8053, 0.5315, 0.6166], ["O", 0.3667, 0.2859, 0.5432], ["B", 0.9684, 0.1386, 0.9896], ["Si", 0.9337, 0.0053, 0.3061], ["O", 0.9397, 0.8703, 0.3007], ["O", 0.1428, 0.9413, 0.0912], ["O", 0.6604, 0.8281, 0.0119], ["O", 0.3635, 0.0042, 0.7961], ["O", 0.8532, 0.9245, 0.6768], ["O", 0.4007, 0.5437, 0.8057], ["Si", 0.4507, 0.9625, 0.8731], ["O", 0.1062, 0.9685, 0.5263], ["Si", 0.9919, 0.4523, 0.5028], ["B", 0.5461, 0.4376, 0.5692], ["Si", 0.0963, 0.0823, 0.4714], ["O", 0.3335, 0.8916, 0.2294], ["Si", 0.2956, 0.2663, 0.64], ["O", 0.0671, 0.1056, 0.015], ["O", 0.6879, 0.1352, 0.9225], ["B", 0.883, 0.6056, 0.6025], ["O", 0.2301, 0.0808, 0.263], ["O", 0.67, 0.462, 0.1619], ["O", 0.9125, 0.3804, 0.8137], ["O", 0.3014, 0.4179, 0.4367], ["O", 0.5635, 0.2883, 0.9896], ["O", 0.2673, 0.7554, 0.3292], ["O", 0.2887, 0.1405, 0.6681], ["Si", 0.7942, 0.413, 0.8196], ["O", 0.3704, 0.0687, 0.3638], ["B", 0.5577, 0.5474, 0.0203], ["B", 0.6052, 0.9726, 0.5611], ["B", 0.7124, 0.8346, 0.9233], ["Si", 0.0623, 0.2705, 0.627], ["O", 0.3447, 0.342, 0.7339], ["O", 0.8009, 0.3519, 0.2748], ["O", 0.2434, 0.5046, 0.8841], ["B", 0.2678, 0.0991, 0.3634], ["Si", 0.9158, 0.8306, 0.6152], ["O", 0.1535, 0.7347, 0.9839], ["B", 0.3641, 0.776, 0.943], ["O", 0.7332, 0.7399, 0.8705], ["O", 0.2114, 0.1291, 0.4444], ["B", 0.473, 0.021, 0.0842], ["O", 0.7636, 0.9862, 0.1218], ["O", 0.0362, 0.8538, 0.6484], ["O", 0.6499, 0.4439, 0.5567], ["B", 0.6411, 0.5688, 0.1771], ["Si", 0.6814, 0.0298, 0.8437], ["O", 0.1949, 0.9472, 0.6859], ["B", 0.143, 0.4826, 0.9062], ["O", 0.5296, 0.9031, 0.5101], ["O", 0.6626, 0.8225, 0.2074], ["Si", 0.005, 0.3042, 0.8438], ["O", 0.9224, 0.0593, 0.1974], ["O", 0.5435, 0.0522, 0.6057], ["O", 0.8784, 0.7093, 0.6452], ["O", 0.1029, 0.4552, 0.4499], ["Si", 0.8484, 0.8649, 0.3872], ["O", 0.9479, 0.6186, 0.1431], ["O", 0.3118, 0.8318, 0.0163], ["O", 0.7534, 0.7803, 0.3573], ["B", 0.2426, 0.6557, 0.3618], ["O", 0.9658, 0.5747, 0.5464], ["O", 0.6243, 0.5721, 0.9453], ["B", 0.9136, 0.5227, 0.1798], ["B", 0.2254, 0.7779, 0.0539], ["O", 0.4879, 0.461, 0.0043], ["O", 0.0299, 0.0679, 0.3662], ["O", 0.864, 0.4442, 0.1143], ["Si", 0.6821, 0.2564, 0.9741], ["O", 0.1818, 0.3098, 0.6204], ["O", 0.7963, 0.5419, 0.8529], ["O", 0.5628, 0.9843, 0.8254], ["O", 0.4483, 0.0269, 0.9836], ["O", 0.9613, 0.2188, 0.9243], ["Si", 0.6618, 0.9045, 0.1163]]}, "run_times": ["r²SCAN and HSE06 on the channel's crystal in our DFT code (4 atoms): 11 s on 16 vCPUs (Intel Xeon).", "melt, quench and vibrations of the glass with PET-MAD, 6 runs (127 atoms): 986 to 2,256 s each on 4 vCPUs (AMD EPYC, Intel Xeon).", "r²SCAN relaxation of the glass in our DFT code, 6 runs (127 atoms): 187 to 671 s each on 16 vCPUs (AMD EPYC).", "levels of the glass in our DFT code, once with HSE06 and twice with dielectric-dependent PBE0, 6 runs (127 atoms): 265 to 367 s each on 16 vCPUs (AMD EPYC, Intel Xeon).", "melt and quench of the insulator on the channel with PET-MAD, 10 runs (312 atoms): 804 to 2,173 s each on 16 vCPUs (AMD EPYC, Intel Xeon).", "r²SCAN relaxation of the stack in our DFT code, 10 runs (402 atoms): 399 to 2,012 s each on 16 vCPUs (AMD EPYC, Intel Xeon)."]}